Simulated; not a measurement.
{"formula": "La2AgSn", "space_group": "P2_1/m", "property": "Bader charges", "method": {"name": "r²SCAN, with Bader's analysis of the density", "program": "our DFT code", "known_error": "In our tests on over 100 crystals, our DFT code's and VASP's mean charges of an element differed by 0.01 e in the median, and by about 0.3 e at most, in perchlorates, where our DFT code's match a calculation with all the electrons."}, "notes": ["Sites are numbered by element in the order of the structure's list, and are given only where an element's atoms differ by 0.05 e or more.", "A Bader charge is not an oxidation state: in a salt it's usually smaller, and in an alloy it also counts how the atoms share the space.", "Our own script averages the atoms' charges, and gives any maximum of the density on a bond between two like atoms of a non-metal or metalloid to those atoms.", "Electrons between the atoms, as in an electride, count as an atom's unless the density has a maximum there.", "The values leave out spin–orbit coupling.", "The remaining notes are on the crystal's structure and ground state.", "r²SCAN can give a metal moments that are too large, or that the real one lacks, and can choose the wrong order."], "structure": {"cell": {"a": 6.561, "b": 4.683, "c": 8.55, "beta": 109.56}, "sites": [["La", "2e", 0.2045, 0.25, 0.4117], ["La", "2e", 0.2114, 0.25, 0.9396], ["Ag", "2e", 0.6362, 0.25, 0.7828], ["Sn", "2e", 0.6604, 0.25, 0.2935]], "relaxed_in": "r²SCAN", "starting_structure": "a calculated one from the Alexandria database"}, "values": {"mean_charges_e": {"La": 1.31, "Ag": -1.11, "Sn": -1.51}, "charges_of_unlike_sites_e": {"La1": 1.33, "La2": 1.28}, "mean_basin_volumes_Å3": {"La": 27.3, "Ag": 30.3, "Sn": 38.9}}, "ground_state": {"method": "r²SCAN", "program": "our DFT code", "energy_above_hull_meV_per_atom": 49, "magnetic_order": "ferromagnetic"}, "run_times": {"this_property": ["Our DFT code, r²SCAN single point with Bader charges (8 atoms, 336 k-points, spin-polarised): 82 s on 16 vCPUs (Intel Xeon)."]}}